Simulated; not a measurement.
{"formula": "LaCu4GeP2", "space_group": "P4/nmm", "property": "relaxed structure and formation energy", "method": {"name": "r²SCAN", "program": "dft", "known_error": "On compounds other than oxides and halides in our tests, it missed measured formation enthalpies by 0.06 eV per atom and volumes by 1.6% on average. Its competing phases and elements may have used any of our builds. Put on one zero, their energies agreed within 0.13 meV per atom in nine of ten, but about one magnetic run in fifty ended in another state."}, "notes": ["A learned potential took the relaxation's first steps, and DFT finished it. No distortion of lower symmetry was looked for, except any that an order of spins or orbitals brings, so the crystal may be unstable against one.", "The hull is built from a list of measured and predicted phases of these elements, in the same method. Most of those were relaxed by a learned potential and then loosely by DFT, which in a few left the potential's cell as it was.", "In our tests the cohesive energies of 22 transition metals missed by 0.4 eV per atom on average, and a compound carries its elements' errors in proportion.", "The states at the Fermi level are averaged over about 0.1 eV.", "Our list of phases has no other structure of this formula, so none was compared."], "values": {"formation_energy_eV_per_atom": -0.472, "energy_above_hull_meV_per_atom": 57, "cohesive_energy_eV_per_atom": 4.24, "band_gap_eV": 0.0, "states_at_fermi_level_per_eV_per_atom": 0.27, "unenhanced_sommerfeld_coefficient_mJ_per_K2_per_mol_of_atoms": 0.63, "density_g_per_cm3": 6.94, "volume_Å3_per_atom": 15.77, "magnetic_order": "none", "dimensions_of_bonding": 3, "is_polar": false, "nearest_neighbours_Å": {"P–P": 2.33, "Cu–P": 2.4, "Cu–Ge": 2.45, "La–P": 3.08}, "neighbours": {"La": "8 P (4 at 3.08 and 4 at 3.15 Å) and 8 Cu (4 at 3.17 and 4 at 3.18 Å)", "Cu": "2 P at 2.40 Å, 2 Ge at 2.45 and 2.47 Å, 5 Cu (1 at 2.72, 2 at 2.73 and 2 at 3.05 Å) and 2 La at 3.17 and 3.18 Å", "Ge": "8 Cu (4 at 2.45 and 4 at 2.47 Å) [cube]", "P": "1 P at 2.33 Å, 4 Cu at 2.40 Å and 4 La (2 at 3.08 and 2 at 3.15 Å)"}, "shortest_distances_of_other_pairs_Å": {"La–Ge": 3.53}, "lowest_mixture_of_other_formulas": [{"formula": "LaCu4P2", "space_group": "Pnnm", "share_of_atoms": 0.875, "formation_energy_eV_per_atom": -0.604, "structure_is_from": "the Materials Project"}, {"formula": "Ge", "share_of_atoms": 0.125}], "energy_above_that_mixture_meV_per_atom": 57}, "structure": {"origin_choice": 2, "cell": {"a": 5.781, "c": 7.553}, "sites": [["La", "2c", 0.25, 0.25, 0.0118], ["Cu", "8j", 0.014, 0.014, 0.6792], ["Ge", "2c", 0.25, 0.25, 0.4794], ["P", "4f", 0.75, 0.25, 0.1544]], "relaxed_in": "r²SCAN", "before_relaxation": {"source": "a calculated one, made by putting other elements into a structure from the Materials Project or the Crystallography Open Database and relaxing it with the learned potential PET-OMat", "space_group": "P4/nmm", "origin_choice": 2, "cell": {"a": 5.847, "c": 7.463}, "sites": [["La", "2c", 0.25, 0.25, 0.0142], ["Cu", "8j", 0.0159, 0.0159, 0.6801], ["Ge", "2c", 0.25, 0.25, 0.4748], ["P", "4f", 0.75, 0.25, 0.1547]]}}, "notes_on_the_results": {"notes": ["Through its 8 P, La shares faces with 4 La, and edges with 4 La. That count leaves out Cu and Ge.", "The formation energy is relative to double hcp La, fcc Cu, diamond Ge and black P (measured enthalpies usually start from red P or else from white P, which lies higher).", "No lower state came from starting with parallel spins.", "Its electrons could fill whole bands, but these overlap the next by at least 1.30 eV."]}, "run_times": {"relaxation_and_ground_state": ["The learned potential PET-MAD, first guess at the structure, which DFT may not use (16 atoms): 14 s on 4 vCPUs (Intel Xeon).", "r²SCAN single point, 5 runs (16 atoms): from 16 s (150 k-points, light settings) to 36 s (360 k-points) on 4 vCPUs (Intel Xeon), summing to 2.3 min.", "r²SCAN relaxation (16 atoms, 150 k-points, 6 steps): 15 s on 16 vCPUs (Intel Xeon).", "r²SCAN single point with band energies (16 atoms, 192 k-points, bands at 90 k-points): 30 s on 16 vCPUs (Intel Xeon).", "Together these used 22 vCPU-minutes."]}}